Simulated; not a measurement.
{"formula": "Tl2SeO4", "space_group": "Pnma", "property": "relaxed structure and ground state", "method": {"name": "B3LYP", "program": "dft", "in_general": "The crystal is relaxed with density functional theory in a plane-wave PAW code, using B3LYP, a hybrid functional that was fitted to molecules, with a fifth of exact exchange, with spin. DFT starts from a learned potential's guess (PET-MAD or PET-OMat) where that lies near the starting structure, and from the starting structure too where the guess goes far. A few collinear magnetic orders are tried wherever a moment survives, and the relaxation keeps the starting symmetry unless such an order lowers it. All this is at 0 K, for perfectly ordered crystals, without zero-point energy, spin–orbit coupling, a Hubbard U or long-range dispersion forces. Here r²SCAN relaxes each crystal first and searches its magnetic orders. B3LYP then relaxes it again on a coarser k-mesh, and its energy is corrected to the usual mesh by the change that r²SCAN shows between the two. In HSE06, where we tested it, that leaves an error of about 2 meV per atom in an insulator, and up to 20 in a metal. Where both functionals give a crystal no moments and a gap of over 0.15 eV, and r²SCAN shows that the coarser mesh displaces its structure, that is corrected in the same way.", "caveats": ["Spin–orbit coupling, which is left out, may narrow this gap. In our tests on 202 insulators with thallium, pooled over methods from PBE and r²SCAN to hybrids and G₀W₀, it took 0.15 eV off the gap in the median, and up to 1.0."]}, "values": {"volume_Å3_per_atom": 21.43, "density_g_per_cm3": 6.11, "formation_energy_eV_per_atom": -0.874, "band_gap_eV": 5.14, "least_direct_gap_eV": 5.19, "magnetic_order": "none"}, "structure": {"cell": {"a": 8.371, "b": 6.037, "c": 11.874}, "sites": [["Tl", "4c", 0.0064, 0.25, 0.2263], ["Tl", "4c", 0.3077, 0.25, 0.93], ["Se", "4c", 0.306, 0.25, 0.5732], ["O", "4c", 0.2838, 0.25, 0.434], ["O", "4c", 0.4962, 0.25, 0.6098], ["O", "8d", 0.2205, 0.0222, 0.6224]], "relaxed_in": "B3LYP", "starting_structure": "a measured one from the Crystallography Open Database", "before_relaxation": {"space_group": "Pnma", "cell": {"a": 7.938, "b": 6.084, "c": 10.965}, "sites": [["Tl", "4c", 0.0017, 0.25, 0.2162], ["Tl", "4c", 0.3283, 0.25, 0.9164], ["Se", "4c", 0.2915, 0.25, 0.5784], ["O", "4c", 0.218, 0.25, 0.4399], ["O", "4c", 0.495, 0.25, 0.5768], ["O", "8d", 0.2202, 0.032, 0.6448]]}}, "measured": ["Measured at 30 K: a = 7.938 Å, b = 6.084 Å and c = 10.965 Å (Journal of Solid State Chemistry 177, 1127, 2004; COD 1533173). The relaxed volume is 13.3% larger. In the measured cell, the relaxed fractional coordinates put the farthest atom 0.53 Å from its measured place."], "notes_on_the_results": {"notes": ["Relaxed Tl₂SeO₄: space group Pnma, 28 atoms in the primitive cell, 21.43 Å³ per atom, 6.11 g/cm³", "Neighbours: Tl1 has 5 O (1 at 2.66, 2 at 3.07 and 2 at 3.09 Å) [3 more O at 3.32 to 3.39 Å]. Tl2 has 5 O (1 at 2.65, 2 at 2.82 and 2 at 3.11 Å). Se has 4 O (1 at 1.65 and 3 at 1.66 Å) [SeO₄ tetrahedron]. O1 has 1 Se at 1.66 Å and 3 Tl (1 at 2.66 and 2 at 3.11 Å). O2 has 1 Se at 1.65 Å and 1 Tl at 2.65 Å (Se–O–Tl 154°). O3 has 1 Se at 1.66 Å and 3 Tl (1 at 2.82, 1 at 3.07 and 1 at 3.09 Å).", "The strongest bonds, judged by their lengths, form chains, and the shortest contact between those is Tl–O at 3.09 Å.", "DFT ends in this structure both from the starting structure and from a learned potential's guess. Those two relaxations were in r²SCAN, from whose result B3LYP went on.", "Formation energy: −0.874 eV per atom, from hcp Tl (space group P6_3/mmc), trigonal Se (space group P3_121) and O₂ molecules.", "Magnetism: no moments.", "r²SCAN had relaxed the crystal to 18.91 Å³ per atom.", "Band gap (B3LYP): 5.14 eV, indirect, from a point near k = (0.42, 0, 0) to a point near k = (0.5, 0.33, 0). The least direct gap is 5.19 eV, at a point near k = (0.39, 0, 0). Spin–orbit coupling, which is left out, may narrow this gap. In our tests on 202 insulators with thallium, pooled over methods from PBE and r²SCAN to hybrids and G₀W₀, it took 0.15 eV off the gap in the median, and up to 1.0. On this structure r²SCAN's gap is 3.96 eV, and its least direct gap is 3.99 eV. Here k is in the reciprocal axes of the conventional cell."]}, "run_times": {"this_calculation": ["The learned potential PET-MAD, first guess at the structure, which DFT may not use (28 atoms): 12 s on 4 vCPUs (AMD EPYC).", "r²SCAN single point, 3 runs (28 atoms): from 17 s (8 k-points) to 43 s (24 k-points, spin-polarised) on 4 vCPUs, summing to 1.7 min.", "r²SCAN single point (28 atoms, 72 k-points): 15 s on 16 vCPUs (Intel Xeon).", "r²SCAN relaxation, 4 runs (28 atoms): from 9 s (12 k-points, 3 steps) to 30 s (16 k-points, 9 steps) on 16 vCPUs (AMD EPYC), summing to 77 s.", "B3LYP relaxation (28 atoms, 8 k-points, 8 steps): 4.5 min on 16 vCPUs (Intel Xeon).", "r²SCAN single point with band energies, 4 runs (28 atoms, 16 k-points): from 6 s (bands at 10 k-points) to 19 s (bands at 43 k-points) on 16 vCPUs, summing to 45 s.", "B3LYP single point with band energies (28 atoms, 12 k-points, bands at 4 k-points): 57 s on 16 vCPUs (AMD EPYC).", "Together these used 2.2 vCPU-hours."]}}